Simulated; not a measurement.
{"formula": "IrF3", "space_group": "R-3c", "property": "point defect", "of": {"defect": "interstitial F"}, "method": {"name": "HSE06 supercell at one k-point, with the atoms held where r²SCAN left them after a search in PBEsol, and corrected for its size", "program": "VASP 6.6.1, with our DFT code for the band gap and the permittivities, and pydefect 0.10.1 for the correction"}, "notes": ["Charges from +1 to −1 were calculated, in a supercell of 64 atoms whose images lie 9.9 Å apart. There, at one mean-value k-point, away from Γ, VASP relaxed ten defect structures with PBEsol, and then, with r²SCAN, the best at each charge that the defect held. A relaxation stops, often at its first step in the second functional, once it is predicted to gain under 4 meV more in the first or 8 meV in the second, and that gain is counted. One that runs out of steps may have up to 50 meV left. The size correction (after Kumagai and Oba) uses a static permittivity of 5.6 to 6.2 by axis.", "Each charge's spin was chosen at a k-point that splits degenerate levels, and in PBEsol unless another came close there, so a higher one may be the true one. Only the nearest neighbours are listed, so longer bonds may be left out.", "In such a compound of Ir, HSE06's gap may be too wide as well as too narrow, and the levels' depths err with it.", "The remaining notes are on the crystal's structure and ground state.", "In our tests on compounds of Rh, Ir, Pd, Pt or Au with oxygen or a halogen, the gap in r²SCAN was typically 30 to 50% narrower than HSE06's, which may itself be too wide."], "caution": "Some of these results are doubtful; see the notes after them.", "values": {"host_band_gap_eV": 3.23, "stable_charges": [0, -1], "transition_levels": [{"charges": "0/-1", "above_valence_band_eV": 1.5, "below_conduction_band_eV": 1.73}]}, "structure": {"cell": {"a": 4.94, "c": 13.723}, "sites": [["Ir", "6b", 0, 0, 0], ["F", "18e", 0.3301, 0, 0.25]], "relaxed_in": "r²SCAN", "starting_structure": "a measured one from the Crystallography Open Database"}, "ground_state": {"method": "r²SCAN", "program": "our DFT code", "energy_above_hull_meV_per_atom": 0, "magnetic_order": "none"}, "notes_on_the_results": {"notes": ["VASP then ran HSE06 on four of the defect's structures and on the perfect cell, with the atoms held. Those are the states that were stable in r²SCAN or might become so, and the hybrid hasn't tested any other charge. The valence-band top is the perfect cell's highest level, moved by r²SCAN's step from its k-point to the true top, and the gap of 3.2 eV is HSE06's by our DFT code. These values leave out spin–orbit coupling, which narrows the ground state's gap by 0.08 eV.", "As the Fermi level rises through the gap, the defect's charge goes from 0 to −1. (0/−1) lies 1.50 eV above the valence-band top and 1.73 eV below the conduction-band bottom. No positive state was found to be stable in the gap (though the crossing (+1/0) lies only 0.30 eV inside the valence band).", "Counting from the valence-band top, the study from r²SCAN's energies, in the same gap, has (+1/0) at 0.41 eV; (0/−1) at 1.87 eV.", "At a charge of −1, it has 2 Ir at 1.97 to 2.06 Å and 3 F at 2.24 to 2.33 Å, and 2 F atoms have moved 0.8 to 0.9 Å away from it. At a charge of 0, with one unpaired electron and 71% of the atoms' spin on two Ir, it has 1 Ir at 1.90 Å and 2 F at 2.23 to 2.30 Å, and one F atom has moved 0.8 Å away from it.", "At a charge of +1, HSE06 leaves a force of 1.4 eV/Å, net of any in the perfect cell, on an atom of a localised state that misses being stable by 0.30 eV, so that state might gain up to some tenths of an eV by relaxing."], "on_the_method": {"known_error": "This sort of defect wasn't checked systematically, but donors' levels deeper than 0.1 eV were 0.3 eV from measured ones on average, and anion vacancies' 0.5 eV."}}, "run_times": {"this_property": ["Our DFT code, r²SCAN single point (8 atoms, 100 k-points): 5 s on 4 vCPUs (AMD EPYC).", "Our DFT code, HSE06 single point with band energies (8 atoms, 100 k-points, bands at 1 k-point): 19 s on 16 vCPUs (AMD EPYC).", "Our DFT code, r²SCAN single point with band energies (8 atoms, 6×6×6 k-mesh, bands at 4 k-points): 7 s on 4 vCPUs (AMD EPYC).", "Our DFT code, r²SCAN DFPT Γ-point phonons, permittivity and Born charges with their ground state (8 atoms, 196 k-points, further k-points of its own for the field's response): 24 s on 16 vCPUs (Intel Xeon).", "pydefect, finite-size charge corrections, 20 runs: 2 to 4 s each on 4 vCPUs, summing to 59 s.", "Its runs, timed or not, include those on the perfect crystal, and the semilocal search for the defect's structures."]}}